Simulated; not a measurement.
{"film": "amorphous In–Zn oxide (In:Zn = 1:3)", "defect": "one H in an oxygen vacancy", "method": "Plane-wave PAW DFT in VASP 6.6.1, with the potentials In_d, Ga_d_GW, Zn, O and H, at 450 eV, in a periodic amorphous cell of about 72 metal atoms, made self-consistent at the one k-point (¼, ¼, ¼). Each run begins with a rough one in PBEsol, which in a charged cell gives a BRMIX warning, as it starts from neutral atoms. Every run is a single point at a structure that r²SCAN relaxed in our DFT code, in a cell that a learned potential had quenched. A defect's structure is a minimum from a search about one site. It needn't be the lowest there, nor its charge the stable one. The cell has one defect for about 100 O, and a uniform background cancels any charge. Its O are matched to the perfect film's by the least movement, which also names any vacant site, and a distance from the defect is from the nearest of that site and its H. r²SCAN and LAK are meta-GGAs, and HSE06 is a screened hybrid. A quadrupole coupling, as NMR sees it, is C_Q = eQV_zz/h, where V_zz is the largest principal value in size of the electric field gradient at the nucleus, with the atoms at rest and no spin. η is that tensor's asymmetry, from 0 to 1, and near 1 the sign of C_Q means little. Q is 2.85783 for ²H, −25.58 for ¹⁷O, 772 for ¹¹⁵In, 107 for ⁷¹Ga and 122 for ⁶⁷Zn, in mb (Pyykkö, Mol. Phys. 116, 1328, 2018), the last good to 8%. The cores are frozen, so their polarisation is left out. The atoms described are any H, any hydroxyl's O, the nearest metal to any H on metal and, where electrons are trapped, the nearby metal or pair of metals whose spheres gain most s electrons in r²SCAN. Beside an H, those must also match the metals that hold the electrons in our DFT code. If that leaves no O or no metal, the most changed one is added, which is that within 4 Å whose 1s level the defect moves most, up or down. In, Ga and Zn count as bonded to O within 2.65, 2.35 and 2.5 Å, and to H within 2.45, 2.2 and 2.25, and H to O within 1.3.", "film's_making": "The film is modelled by 7 cubic, periodic and stoichiometric cells of 153 atoms, with no surface and no hydrogen of their own. A learned potential cooled each from a melt, at 30 K/ps from 1,900 to 700 K, at no pressure. Most compositions were cooled more slowly, but those like this one then tend to crystallise. 3 more of this film's cells were dropped for beginning to crystallise. r²SCAN relaxed the cells to zero pressure, though a cube keeps a shear stress of about 1 GPa, and aged them: it put a vacancy (neutral, and +2) or a proton at each O, or a hydride beside each metal atom, relaxed, undid that and relaxed again, and kept any form that was over 0.04 eV lower with no O–O or metal–metal bond. A wider search can still find lower ones. A sputtered or ALD film isn't made so, and its structure may differ.", "known_errors": "Against PySCF's r²SCAN with all electrons in 11 small molecules, the gradients at In, Ga and Zn were on average 10 to 12% too small with the usual potentials, and 2 to 4% with semicore ones, which free the next s and p shells. With either they were about 4% too small at O, and 3% too large at H. In four cells of amorphous InGaZnO₄, semicore potentials raised In's by 10%, Ga's by 9% and Zn's by 4%. No value here is corrected for that. In five defects' cells with the usual potentials, a cutoff of 600 eV or four k-points moved an element's in r²SCAN by under 1% on average. No larger cell was tried, and no second code has repeated a film.", "lab_check": "Against seven measured couplings of Zn, Ga and O in crystalline oxides and hydroxides, r²SCAN's median miss was 20%, which misses our bar of 15%, LAK's 20% and HSE06's 18%. r²SCAN's were 20 to 26% too small at three Ga, 43% at the one Zn, and up to 17% too large at three O. With semicore potentials, which we tried afterwards, its median miss was 18%. We found none at In or H, or in a film.", "series": "Quadrupole couplings: single H atoms in oxygen vacancies in amorphous In–Zn oxide (In:Zn = 1:3)", "cell": {"name": "cell 3, site 77, from a later search", "atoms_with_no_defect": "In18 Zn54 O81", "side_Å": 12.39, "film's_density_g/cm³": 6.03}, "charge": "−1", "hydrogen_is": "H on metal", "metals_about_the_vacant_site_in_the_perfect_film": "In2Zn2", "atoms_within_4_Å_of_the_defect_or_described_below,_by_their_numbers_in_this_cell,_xyz_in_Å": "the vacant site: 0.92 -1.16 1.49; H 152: 0.00 0.00 0.00; Zn 46: 0.23 -0.86 -1.36; Zn 52: 0.73 -1.83 3.02; Zn 39: 0.05 1.28 1.13; In 4: 2.20 -2.47 0.71; Zn 36: -1.23 -1.86 1.42; O 141: -1.52 0.18 1.79; O 73: 1.28 2.13 -0.31; In 0: 2.90 0.17 2.45; O 89: -0.66 0.96 -2.34; O 123: -1.12 -2.29 -0.61; O 138: 2.22 -1.09 -0.94; O 78: 1.77 -0.53 4.08; O 75: 3.68 -1.81 2.12; Zn 64: -0.29 2.58 -1.33; O 87: 1.56 1.74 2.43; O 132: 1.20 -4.30 0.56; In 14: 3.01 0.92 -1.11; O 106: 1.45 -3.52 3.80; Zn 22: 0.49 -4.47 2.44; O 150: -1.27 -3.91 1.76; O 91: -0.80 -1.87 4.50; O 130: 0.39 -1.41 -3.29; Zn 20: -2.86 -1.82 -1.27; O 135: -2.15 2.94 -0.71; O 113: -0.68 3.10 1.97; O 82: 3.79 1.26 0.87; O 100: -3.70 0.22 -0.88; In 16: -3.63 0.12 1.26; Zn 49: 0.13 -0.24 5.16; Zn 25: 2.45 2.89 1.02", "about_this_form": ["A wider search in r²SCAN has since found a lower form at this site and charge.", "In r²SCAN this form's highest filled level lies over the conduction edge or within 0.3 eV of it, so in a larger cell the band may take its electrons.", "Its H is bonded as at charge +1, and metals nearby trap the two further electrons. Except in Ga-rich films with no In, such forms nearly always lie over their site's form at +1 in HSE06, even with the Fermi level at the conduction edge."], "nuclei": [{"nucleus": "²H of atom 152", "is": "an H on metal", "neighbours_(and_how_many_O_each_metal_has)": "Zn at 1.63 Å (4 O), Zn at 1.71 Å (4 O); nearest O at 2.35 and 2.51 Å", "C_Q_MHz": {"r²SCAN": 0.088, "LAK": 0.09, "HSE06": 0.092}, "η": {"r²SCAN": 0.09, "LAK": 0.1, "HSE06": 0.08}}, {"nucleus": "¹⁷O of atom 89", "is": "the most changed O within 4 Å", "neighbours_(and_how_many_O_each_metal_has)": "Zn at 1.95 Å (4 O), In at 2.06 Å (5 O), In at 2.11 Å (6 O), Zn at 2.25 Å (4 O)", "from_the_defect_Å": 2.61, "in_the_perfect_film": "Zn at 1.99 Å (4 O), In at 2.09 Å (5 O), Zn at 2.10 Å (4 O), In at 2.18 Å (6 O)", "moved_from_there_Å": 0.29, "in_the_perfect_film_in_r²SCAN": {"C_Q_MHz": 1.55, "η": 0.71}, "C_Q_MHz": {"r²SCAN": -2.06, "LAK": -1.96, "HSE06": -2.22}, "η": {"r²SCAN": 0.66, "LAK": 0.64, "HSE06": 0.7}}, {"nucleus": "⁶⁷Zn of atom 46", "is": "the nearest metal to an H on metal", "neighbours": "O at 2.01, 2.06, 2.10 and 2.25 Å; H at 1.63 Å; nearest metal Zn at 3.14 Å", "from_the_defect_Å": 1.63, "in_the_perfect_film": "O at 1.97, 1.97, 1.98 and 2.10 Å; nearest metal In at 3.07 Å", "moved_from_there_Å": 0.33, "in_the_perfect_film_in_r²SCAN": {"C_Q_MHz": 16.3, "η": 0.17}, "C_Q_MHz": {"r²SCAN": -24.3, "LAK": -25.1, "HSE06": -25.4}, "η": {"r²SCAN": 0.46, "LAK": 0.46, "HSE06": 0.44}}, {"nucleus": "¹¹⁵In of atom 4", "is": "a metal with a share of the trapped electrons", "neighbours": "O at 2.09, 2.14, 2.15 and 2.23 Å; nearest metal Zn at 2.81 Å", "from_the_defect_Å": 1.99, "in_the_perfect_film": "O at 2.05, 2.12, 2.15, 2.17 and 2.18 Å; nearest metal Zn at 2.92 Å", "moved_from_there_Å": 0.22, "s_electrons_gained_in_r²SCAN": 0.07, "in_the_perfect_film_in_r²SCAN": {"C_Q_MHz": 119, "η": 0.7}, "C_Q_MHz": {"r²SCAN": 175, "LAK": 177, "HSE06": 185}, "η": {"r²SCAN": 0.4, "LAK": 0.29, "HSE06": 0.34}}], "other_atoms_within_4_Å": {"columns": "the atom (and its neighbours), its distance from the defect in Å, C_Q in MHz in the perfect film in r²SCAN, the same here in r²SCAN, LAK and HSE06, and η here in r²SCAN", "rows": ["Zn 52 (3 O, was 4 O) 1.68 -14.8 15.0 15.8 15.7 0.59", "Zn 39 (4 O and 1 H, was 4 O) 1.71 -25.1 25.6 26.5 26.3 0.32", "Zn 36 (4 O, was 5 O) 2.26 15.1 -12.7 -12.9 -13.5 0.61", "O 141 (InZn3) 2.35 2.04 2.41 2.23 2.47 0.31", "O 73 (InZn3) 2.51 -2.21 -2.79 -2.68 -2.99 0.94", "In 0 (5 O, was 6 O) 2.58 283 310 308 327 0.17", "O 123 (InZn3) 2.62 1.31 -1.43 -1.40 -1.53 0.47", "O 138 (In2Zn2) 2.65 3.19 -2.81 -2.64 -3.00 0.83", "O 78 (In2Zn2) 2.80 3.53 4.28 3.98 4.47 0.44", "O 75 (In3, was In4) 2.90 3.34 4.35 4.02 4.59 0.67", "Zn 64 (4 O) 2.92 16.0 -14.2 -14.5 -14.8 0.81", "O 87 (InZn3) 3.12 -2.19 -2.46 2.32 -2.57 0.95", "O 132 (In2Zn2) 3.28 2.94 3.01 2.85 3.10 0.48", "In 14 (6 O) 3.34 121 133 131 139 0.03", "O 106 (InZn3) 3.34 2.25 2.54 2.41 2.67 0.74", "Zn 22 (4 O) 3.46 21.7 20.2 20.6 20.7 0.31", "O 150 (InZn3) 3.52 -2.51 -2.69 -2.58 -2.78 0.71", "O 91 (InZn3) 3.54 -1.65 -1.68 -1.63 -1.83 0.35", "O 130 (In2Zn2) 3.60 -2.76 -2.42 -2.33 -2.47 0.98", "Zn 20 (4 O, was 3 O) 3.62 51.0 36.8 37.5 37.4 0.34", "O 135 (InZn3) 3.71 -2.52 -2.94 -2.86 -2.96 0.35", "O 113 (Zn4) 3.74 3.26 3.09 2.84 3.24 0.34", "O 82 (In2Zn2) 3.81 2.12 2.07 1.91 2.19 0.44", "O 100 (In2Zn3, was In2Zn2) 3.81 -2.34 -1.76 -1.64 -1.98 0.80", "In 16 (5 O) 3.84 -107 -129 -128 -140 0.68", "Zn 49 (4 O) 3.86 14.0 14.2 14.5 14.6 0.31", "Zn 25 (4 O) 3.92 -24.9 -28.3 -28.6 -29.8 0.53"]}, "run_times": ["r²SCAN ground state, with core levels and field gradients, in VASP, 2 runs (153 atoms): 318 to 362 s each on 16 vCPUs (AMD EPYC, Intel Xeon).", "LAK ground state, with core levels and field gradients, in VASP (153 atoms): 534 s on 16 vCPUs (AMD EPYC).", "HSE06 ground state, with core levels and field gradients, in VASP (153 atoms): 2,661 s on 16 vCPUs (Intel Xeon)."]}